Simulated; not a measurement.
{"formula": "Ba4LaCrTi4O15", "space_group": "Cmmm", "property": "band gap and magnetic moments under pressure", "method": {"name": "r²SCAN+U (U = 1 eV on Cr and 1.4 eV on Ti), from cells of slightly less and more volume with the shape and atoms relaxed, at 0 K", "program": "dft", "known_error": "In our tests of r²SCAN on nine mostly stiff crystals without moments, the gap's dE/d ln V was on average 1.0 eV from the measured one and its dE/dP 7 meV per GPa, though a soft crystal's error per GPa can be many times that, and those tests say nothing of a magnet's slopes."}, "notes": ["The remaining notes are on the crystal's structure and ground state.", "In our tests on oxides, the gap in r²SCAN with a U missed measured ones by 0.5 eV on average, and was about as often too wide as too narrow.", "r²SCAN+U can choose the wrong magnetic order, or give one to a crystal that really has none."], "caution": "Some of these results are doubtful; see the notes after them.", "structure": {"cell": {"a": 5.635, "b": 28.023, "c": 3.975}, "sites": [["Ba", "4i", 0, 0.1996, 0], ["Ba", "4i", 0, 0.4019, 0], ["La", "2a", 0, 0, 0], ["Cr", "2c", 0.5, 0, 0.5], ["Ti", "4j", 0, 0.098, 0.5], ["Ti", "4j", 0, 0.3006, 0.5], ["O", "2b", 0.5, 0, 0], ["O", "4f", 0.25, 0.25, 0.5], ["O", "4i", 0, 0.0958, 0], ["O", "4i", 0, 0.3004, 0], ["O", "8q", 0.2359, 0.0477, 0.5], ["O", "8q", 0.2496, 0.3511, 0.5]], "relaxed_in": "r²SCAN+U (U = 1 eV on Cr and 1.4 eV on Ti)", "starting_structure": "a calculated one from the Alexandria database"}, "values": {"gap_slope_with_pressure_meV_per_GPa": -12.1, "gap_slope_with_log_volume_eV": 2.21, "least_direct_gap_slope_with_log_volume_eV": null, "log_moment_slope_with_log_volume": 0.23, "hydrostatic_bulk_modulus_GPa": 182}, "ground_state": {"method": "r²SCAN+U", "program": "dft", "energy_above_hull_meV_per_atom": 8, "band_gap_eV": 1.86, "magnetic_order": "antiferromagnetic"}, "notes_on_the_results": {"notes": ["With 2% less and more volume (steps of 0.02 in ln V), and the shape and atoms relaxed, in the same magnetic order, the pressure changes by +3.81 and −3.48 GPa, which is a bulk modulus of 182 GPa. Each 1% of volume changes a by 0.34%, b by 0.32% and c by 0.34%.", "The r²SCAN+U gap changes by −45 meV when squeezed and by +44 meV when stretched, so dE/d ln V is 2.21 eV and dE/dP is −12.1 meV per GPa.", "The least direct gap is given no slope, since the cell folds the bands of a smaller one.", "The integral of the spin density's size, which is 0.12 μB per atom, changes by −0.47% when squeezed and by +0.46% when stretched, so d ln m/d ln V is 0.23.", "Its elastic constants didn't settle whether the structure is mechanically stable, and these results are for it with its symmetry kept."]}, "run_times": {"this_property": ["r²SCAN+U relaxation in a fixed cell, 7 runs (50 atoms, 72 k-points, spin-polarised): from 80 s (2 steps) to 3.6 min (8 steps) on 16 vCPUs (AMD EPYC), summing to 16 min.", "r²SCAN+U single point with band energies, 3 runs (50 atoms, 72 k-points, spin-polarised): from 80 s to 83 s (both of those: bands at 38 k-points) on 16 vCPUs (AMD EPYC), summing to 4.1 min.", "Together these used 5.3 vCPU-hours."]}}